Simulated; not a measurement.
{"title": "Diffusion of Ca through RuTi, by Ti vacancies", "series": ["Ca in intermetallic compounds, on a host atom's site", "Guests in RuTi, on the Ti site"], "method": "Plane-wave PAW DFT in our DFT code, in a neutral periodic cell of the ideal crystal, of fixed size, at 0 K, with no zero-point energy or spin–orbit coupling. The learned potential PET-OMat-S 1.0 proposed starting structures, and gives none of the values. r²SCAN relaxed them with quicker settings: a 2×2×2 k-mesh, a smearing of 0.2 eV, coarser grids, larger cores for a host's late metals, and plane waves that fade out around 390 eV. r²SCAN's energies are single points at those structures, on a 5×5×5 mesh (interpolated from a coarser one) with that cutoff at 450 eV and a search for lower electronic and magnetic states, and are extrapolated from a smearing of 0.1 eV to none. PBEsol, RPBE and optB86b-vdW gave single points on the coarse mesh, with spin only where r²SCAN has moments and with those structures stretched to each one's own lattice, and take r²SCAN's correction for the mesh.", "search": "The potential found 8 forms and tried 37 paths between them. r²SCAN then made 8 relaxations, screened the saddles that could matter by single points, and made 2 climbing-image elastic bands, from bent starts. No saddle's vibrations were calculated. The search allows one vacancy, within 5.6 Å of the guest, and at most one host atom on a wrong site, so it leaves out clusters of vacancies. This is diffusion through the perfect lattice, while in a real film grain boundaries are often much faster.", "definitions": "The migration barrier is the highest saddle of the lowest path found on which the guest can travel without end, over the defect's lowest form. The pair has to travel as a whole, so the vacancy must also get round the guest, or leave it and come back. A binding energy is positive where the two attract. The activation energies are the highest saddle over the lone guest on its site, with and without the cost of making the vacancy, and hold at low temperature while few guests are paired. But where a vacancy costs less than the binding energy, most guests on these sites are paired in equilibrium, so the one with equilibrium vacancies counts from the pair, and equals the migration barrier. Clusters aren't allowed for. A guest that prefers another sort of site has to pay that difference too. A removed host atom goes to a reservoir at either of two limits. Each is where the host meets that pure element (hexagonal close-packed Ru; hexagonal close-packed Ti) or, if that comes first, where the other element's vacancies cost nothing. Each method has its own limits, which are named as in r²SCAN. These are outer bounds, which ignore antisites, the host's other compounds and any that the guest would form. A relaxation volume is by how much the defect would swell a free crystal, and directions are on the conventional cell's three axes.", "known_errors": "Against measurements, the main method's activation energies with equilibrium vacancies, taken at a pure element's chemical potential or midway between the two and not at these records' narrower limits, were 51% off on average (2.25 eV, and at worst 101% too high, for Mo in MoSi₂) for 10 cases in TiC, ZrC, NbC, NiAl, MoSi₂, TiSi₂, CoSi₂ and TiN, and 9 were too high. That misses our mark for the values. The other functionals erred alike. The cell's size and the search's limits explain a part. The rest, which wasn't tested, is probably that real samples are off stoichiometry, and diffuse by clusters of defects or along boundaries. So diffusion in a real film may be many decades faster. The barrier wasn't checked apart from the other terms. In tests, a final mesh 1.6 times as dense moved 9 barriers by 0.01 eV on average (0.4% of their size, and 0.03 eV at most), and 21 vacancies' formation energies by 0.03 eV on average (1.4% of their size, and 0.13 eV at most). Cells of twice the size moved 14 barriers by 0.09 eV on average (3.0% of their size, and 0.39 eV at most), and 12 vacancies' formation energies by 0.07 eV on average (2.3% of their size, and 0.29 eV at most). VASP in our DFT code's place moved 7 barriers by 0.01 eV on average (0.3% of their size, and 0.02 eV at most), and 4 vacancies' formation energies by 0.01 eV on average (0.3% of their size, and 0.02 eV at most). The search can miss a lower path or form. Of 53 routes that a test searched again, twice as hard and with other potentials, 4 ended with a saddle or a resting form over 0.1 eV lower, and 2 with one that much higher, by up to 23% of the barrier. Binding energies are less sure in proportion. The denser mesh moved 7 of them by 0.03 eV on average (9% of their size, and 0.06 eV at most), and the larger cells moved 10 by 0.04 eV (10%, and 0.14 eV at most).", "doubts": ["Some of these results are doubtful; see the notes after them."], "host": {"name": "RuTi", "structure": "CsCl type", "space_group": "Pm-3m (221)", "r²SCAN lattice constants, Å": [3.066, 3.066, 3.066], "r²SCAN bulk modulus, GPa": 229, "supercell": "108 sites, at least 13.01 Å from their images", "formation energy, eV per atom": {"r²SCAN": -0.85, "PBEsol": -0.75, "RPBE": -0.74, "optB86b-vdW": -0.76}, "r²SCAN mean Bader charges, e": {"Ru": -1.45, "Ti": 1.45}, "r²SCAN chemical potentials, in eV from the pure elements'": {"Ru-rich": {"Ru": 0.0, "Ti": -1.7}, "Ti-rich": {"Ru": -1.7, "Ti": 0.0}}}, "values": {"migration barrier, eV": {"r²SCAN": 2.6, "PBEsol": 2.59, "RPBE": 2.4, "optB86b-vdW": 2.51}, "vacancy's formation energy, eV": {"against pure Ti": {"r²SCAN": 3.86, "PBEsol": 3.66, "RPBE": 3.38, "optB86b-vdW": 3.44}, "Ru-rich": {"r²SCAN": 2.16, "PBEsol": 2.15, "RPBE": 1.9, "optB86b-vdW": 1.91}, "Ti-rich": {"r²SCAN": 3.86, "PBEsol": 3.66, "RPBE": 3.38, "optB86b-vdW": 3.44}}, "activation energy with equilibrium vacancies, eV": {"Ru-rich": {"r²SCAN": 4.74, "PBEsol": 4.86, "RPBE": 4.33, "optB86b-vdW": 4.54}, "Ti-rich": {"r²SCAN": 6.43, "PBEsol": 6.37, "RPBE": 5.81, "optB86b-vdW": 6.07}}, "binding energy of the lowest pair, eV": {"r²SCAN": 0.03, "PBEsol": -0.12, "RPBE": -0.02, "optB86b-vdW": -0.12}, "activation energy at a fixed concentration of vacancies, eV": {"r²SCAN": 2.58, "PBEsol": 2.71, "RPBE": 2.43, "optB86b-vdW": 2.63}, "r²SCAN binding energy of a pair 5.31 Å apart, partly with the quicker settings, eV": -0.26, "the path's highest hop that moves the guest": {"in which": "the guest moves 2.66 Å", "its top over the lowest pair, eV": {"r²SCAN": 1.39, "PBEsol": 1.43, "RPBE": 1.32, "optB86b-vdW": 1.43}}, "directions": "That barrier is for travel in all three dimensions.", "agreement": "r²SCAN, PBEsol, RPBE and optB86b-vdW put the migration barrier from 2.40 to 2.60 eV, a spread of 8% of r²SCAN's value."}, "rates": {"about": "Each is log₁₀ of a rate in s⁻¹, as ν exp(−E/kT) with that functional's energy. ν is 5.6 THz, the frequency in a sine-shaped well of the limiting hop's r²SCAN height, length and mass. That leaves out the entropy and the number of equivalent hops, which can add two or more decades, and an error of 0.1 eV is 0.75 decades at 400 °C.", "one pair's passages over the highest saddle": {"100 °C": {"r²SCAN": -22.4, "PBEsol": -22.2, "RPBE": -19.7, "optB86b-vdW": -21.2}, "400 °C": {"r²SCAN": -6.7, "PBEsol": -6.6, "RPBE": -5.3, "optB86b-vdW": -6.1}, "800 °C": {"r²SCAN": 0.5, "PBEsol": 0.6, "RPBE": 1.5, "optB86b-vdW": 0.9}}}, "the lowest form, in r²SCAN": {"form": "The guest is on a site of Ti, 0.2 Å from its centre. Empty site: Ti (2.9 Å from the guest).", "guest's nearest atoms' distances, Å": {"Ru": [2.7, 2.7, 2.7, 2.7, 2.84, 2.84, 2.84, 2.84], "Ti": [3.09, 3.09, 3.09, 3.09, 3.24]}, "guest's Bader charge, e": 1.15, "guest's Bader volume, Å³": 10.7, "guest's moment, μB": 0.0, "relaxation volume, Å³": 2.1, "atoms around the guest (x y z from it, Å)": "Ru 1.65 -1.37 1.64; Ru 1.65 -1.37 -1.64; Ru -1.65 -1.37 -1.64; Ru -1.65 -1.37 1.64; Ru 1.57 1.77 -1.57; Ru 1.57 1.77 1.57; Ru -1.58 1.77 1.57; Ru -1.58 1.77 -1.57; Ti 0.00 0.19 -3.09; Ti 0.00 0.19 3.09; Ti 3.09 0.19 0.00; Ti -3.09 0.19 0.00; Ti 0.00 3.24 0.00"}, "the highest saddle, in r²SCAN": {"on a hop in which": "an atom of Ti moves 2.88 Å", "that atom's nearest atoms' distances, Å": {"Ru": [2.36, 2.36, 2.37, 2.38]}, "guest's nearest atoms' distances, Å": {"Ru": [2.72, 2.72, 2.73, 2.73, 2.8, 2.8, 2.81, 2.81], "Ti": [3.08, 3.11, 3.12, 3.12, 3.18, 3.32]}, "guest's Bader charge, e": 1.15, "guest's Bader volume, Å³": 10.5, "guest's moment, μB": 0.0, "relaxation volume, Å³": 6.9, "atoms around the guest (x y z from it, Å)": "Ru 1.46 -1.64 -1.61; Ru 1.46 1.64 -1.61; Ru 1.34 -1.75 1.62; Ru 1.34 1.75 1.62; Ru -1.70 -1.58 -1.58; Ru -1.70 1.58 -1.58; Ru -1.70 -1.58 1.59; Ru -1.70 1.58 1.59; Ti -0.10 0.00 -3.08; Ti -0.04 0.00 3.11; Ti -0.13 3.11 -0.01; Ti -0.13 -3.11 -0.01; Ti -3.18 0.00 0.01; Ti 2.95 0.00 1.52"}, "path": {"about": "Energies here are r²SCAN's with the quicker settings, over form A, which is the lowest with the final ones. These hops can be repeated without end, and each round advances the guest by 2.17 Å along [1 1 0] on average.", "forms": {"A": {"energy, eV": 0.0, "form": "The guest is on a site of Ti, 0.2 Å from its centre. Empty site: Ti (2.9 Å from the guest)."}, "B": {"energy, eV": 0.22, "form": "The guest is on a site of Ti, 0.01 Å from its centre. Empty site: Ti (4.3 Å from the guest)."}}, "hops": [{"from": "A", "to": "B", "in which": "an atom of Ti moves 2.88 Å", "top, eV": 2.61}, {"from": "B", "to": "A", "in which": "an atom of Ti moves 2.88 Å", "top, eV": 2.61}, {"from": "A", "to": "A", "in which": "the guest moves 2.66 Å", "top, eV": 1.37}]}, "notes_on_the_results": {"doubts": ["In r²SCAN the guest and a vacancy on the Ti sites still repel by 0.26 eV when 5.31 Å apart. If that comes from the cell's size, that site's solution, binding and activation energies are off by up to as much.", "A host atom's hop limits the path, and atoms can take wrong sites well under its top. Cycles with two host atoms on wrong sites weren't tried, so the barrier is an upper bound."]}, "run_times": ["r²SCAN relaxation of the perfect supercell, in our DFT code (108 atoms): 68 s on 16 vCPUs (AMD EPYC).", "r²SCAN single points at the full cutoff, on the fine mesh with a search for lower electronic states, and on the coarse mesh, in our DFT code, 2 runs (107 to 108 atoms): 961 to 984 s each on 16 vCPUs (AMD EPYC).", "single points in PBEsol, RPBE, optB86b-vdW, in our DFT code, 2 runs (107 to 108 atoms): 192 to 217 s each on 8 vCPUs (AMD EPYC).", "relaxations of a reference crystal or molecule in each functional, in our DFT code, 8 runs (2 to 4 atoms): 6 to 19 s each on 8 vCPUs (AMD EPYC, Intel Xeon 6975P-C).", "a search for forms and paths with the learned potential PET-OMat-S 1.0, which only proposes structures (107 atoms): 242 s on 8 vCPUs (Intel Xeon).", "a stretch of the search for the lowest path, which is many r²SCAN relaxations and elastic bands, in our DFT code (107 atoms): 61 s on one H100.", "r²SCAN single points at the full cutoff, on the fine mesh with a search for lower electronic states, and on the coarse mesh, in our DFT code, 4 runs (107 to 108 atoms): 42 to 46 s each on one H100.", "single points in PBEsol, RPBE, optB86b-vdW, in our DFT code, 2 runs (107 to 108 atoms): 11 to 22 s each on one H100.", "a search for single sites' forms with the learned potential PET-OMat-S 1.0, which only proposes structures, 2 runs (107 to 108 atoms): 36 to 243 s each on 4 vCPUs (AMD EPYC, Intel Xeon).", "r²SCAN relaxations of one site, in our DFT code, 2 runs (107 to 108 atoms): 106 to 157 s each on 8 vCPUs (AMD EPYC, AMD EPYC 9755)."]}